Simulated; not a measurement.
{"formula": "InGa3N4", "space_group": "Cm", "property": "refractive index and optical absorption", "method": {"name": "r²SCAN by independent particles, moved to HSE06's gap, without excitons, local fields, phonons or spin–orbit coupling", "program": "dft", "known_error": "In our tests on 54 crystals with direct gaps over 1.2 eV, it missed the refractive index measured below the gap by 3% on average, while Abbe numbers were about a quarter too high, and absorption near the edge was often only half the measured."}, "notes": ["The onsets share the error of HSE06's gap. In our tests on 150 semiconductors to which it gave 1 to 4 eV, HSE06 missed the measured gap by 0.3 eV on average, and was up to about 1 eV too narrow in ionic ones.", "The remaining notes are on the crystal's structure and ground state.", "The gap in r²SCAN is typically 20 to 30% too narrow, by our tests."], "structure": {"cell": {"a": 12.063, "b": 3.266, "c": 5.681, "beta": 117.8}, "sites": [["In", "2a", 0, 0, 0], ["Ga", "2a", 0.2459, 0, 0.5812], ["Ga", "2a", 0.4981, 0, 0.5038], ["Ga", "2a", 0.7542, 0, 0.0913], ["N", "2a", 0.1994, 0, 0.1997], ["N", "2a", 0.4265, 0, 0.7427], ["N", "2a", 0.6864, 0, 0.6925], ["N", "2a", 0.9374, 0, 0.2919]], "relaxed_in": "r²SCAN", "starting_structure": "an ordered model of a disordered alloy, made by putting other elements into a structure from the Materials Project or the Crystallography Open Database and relaxing it with the learned potential PET-OMat"}, "values": {"refractive_index_at_long_wavelengths": 2.33, "electronic_permittivity": 5.41, "refractive_index_at_589_nm": 2.5, "refractive_index_at_589_nm_by_polarisation": {"at 16° from c": 2.48, "along b": 2.5, "at 44° from a": 2.52}, "birefringence_at_long_wavelengths": 0.041, "birefringence_at_589_nm": 0.037, "abbe_number": null, "onset_of_direct_absorption_at_1_per_μm_eV": 2.27, "onset_above_band_gap_eV": 0.09, "onset_of_direct_absorption_at_10_per_μm_eV": 3.39, "direct_absorption_at_589_nm_per_μm": 0, "efficiency_of_an_ideal_solar_cell_0.5_μm_thick_by_direct_absorption_percent": 16.8}, "ground_state": {"method": "r²SCAN", "program": "dft", "energy_above_hull_meV_per_atom": 55, "magnetic_order": "none"}, "notes_on_the_results": {"notes": ["Every transition is moved up by 0.80 eV, which makes the least direct gap 2.18 eV, as in HSE06. That is also its band gap.", "The transition across r²SCAN's least direct gap, at Γ, is allowed: its Kane energy 2|p|²/m is 2.69 eV, as a mean over polarisations. Another strong transition lies only 0.14 eV higher, and isn't counted.", "Some polarisation reaches 1 per μm at 2.20 eV, and at 2.35 eV all of them do, a spread of 0.15 eV. The first polarisation lies along b and the last at 12° from a, 90° apart.", "Up to 9 eV, the mean ε₂, smoothed, has a peak of 6.3 at 7.5 eV.", "The mean index rises by 0.1308 from 656 to 486 nm, for an Abbe number of 11.5, which doesn't count, since the crystal absorbs at or near those wavelengths.", "Sunlight (AM1.5G) offers 10.9 mA/cm² above the band gap of 2.18 eV, of which a film 500 nm thick on a mirror, with no reflection at its front, absorbs 9.7. With only the radiative loss of a perfect absorber with that gap, a film's efficiency would be 16.8%."]}, "run_times": {"this_property": ["HSE06 single point with band energies (8 atoms, 225 k-points, bands at 3 k-points): 19 s on 16 vCPUs (AMD EPYC).", "r²SCAN single point with independent-particle optics, 2 runs (8 atoms, 200 k-points): 13 s (1 k-point for the optics, 11 empty bands) and 4.8 min (23 empty bands) on 4 vCPUs (AMD EPYC).", "Together these used 25 vCPU-minutes."]}}